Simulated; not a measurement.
{"formula": "ThOBr", "space_group": "R-3m", "property": "spin–orbit splittings at the band edges", "method": {"name": "r²SCAN with spin–orbit coupling", "program": "dft", "known_error": "In our tests on 11 semiconductors with no atom heavier than tellurium, r²SCAN's split-off energies were typically 5% under the measured ones (in Carrier and Wei, arXiv:cond-mat/0403409), while its gaps are usually too narrow, and its spin splittings have had only one test against measurement (Sakano et al., arXiv:1205.3005)."}, "notes": ["The bands, and so the gap, were made self-consistent with spin–orbit coupling, with no atom moved.", "The crystal has an inversion, which with time reversal keeps every level twofold, so no band's spins are split.", "Coordinates of k are in the reciprocal axes of the conventional cell."], "caution": "The crystal's structure or ground state is in some doubt; see the notes after the results.", "structure": {"cell": {"a": 4.048, "c": 29.998}, "sites": [["Th", "6c", 0, 0, 0.213], ["O", "6c", 0, 0, 0.1346], ["Br", "6c", 0, 0, 0.3852]], "relaxed_in": "r²SCAN+rVV10", "starting_structure": "a calculated one from the Alexandria database"}, "values": {"r²SCAN_gap_without_the_coupling_eV": 1.0, "r²SCAN_gap_with_the_coupling_eV": 1.0, "valence_top_at": "near k = (0.27, 0.01, 0.53)", "conduction_bottom_at": "zone-boundary point k = (0.5, 0, 0.5)", "valence_spin_splitting_meV": 0, "valence_spin_splitting_coefficient_α_eV_Å": 0, "conduction_spin_splitting_meV": 0, "conduction_spin_splitting_coefficient_α_eV_Å": 0}, "ground_state": {"method": "r²SCAN+rVV10", "program": "dft", "energy_above_hull_meV_per_atom": 6, "magnetic_order": "none"}, "notes_on_the_results": {"notes": ["Without the coupling, neither edge is a threefold level that lies clear of the other bands, so no split-off energy is given.", "The remaining notes are on the crystal's structure and ground state.", "Learned potentials relaxed some other structures of this formula and put them higher, and DFT didn't calculate them, so one may still be lower.", "At its size, the gap in r²SCAN+rVV10 is typically 20 to 40% too narrow, by our tests, and can be under half the real one."]}, "run_times": {"this_property": ["r²SCAN single point, 2 runs (6 atoms): 6 s (100 k-points) and 7 s (338 k-points) on 4 vCPUs (AMD EPYC).", "r²SCAN single point with band energies, 3 runs (6 atoms, 100 k-points): from 7 s (bands at 37 k-points) to 8 s (bands at 56 k-points) on 4 vCPUs (AMD EPYC), summing to 23 s.", "r²SCAN+SOC single point with band energies (6 atoms, 100 k-points, with a search for the band edges over many further k-points): 6 s on 16 vCPUs (AMD EPYC).", "Together these used 4.0 vCPU-minutes."]}}